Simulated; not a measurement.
{"formula": "SrMgPdGe2", "space_group": "I-4m2", "property": "electric field gradients and quadrupole couplings", "method": {"name": "r²SCAN", "program": "dft", "known_error": "In our tests on 74 crystals, 83 quadrupole couplings of various elements lay typically 10% from the measured ones, and within 25% four times in five, though small ones can be far off."}, "notes": ["The gradients are for atoms at rest. Vzz is the tensor's principal value of largest size. A coupling is the size of eQVzz/h, for the isotope's tabulated quadrupole moment Q (Stone, IAEA, INDC(NDS)-0833, 2021)."], "caution": "Some of these results are doubtful; see the notes after them.", "structure": {"cell": {"a": 4.317, "c": 11.159}, "sites": [["Sr", "2a", 0, 0, 0], ["Mg", "2c", 0, 0.5, 0.25], ["Pd", "2d", 0, 0.5, 0.75], ["Ge", "4e", 0, 0, 0.3876]], "relaxed_in": "r²SCAN", "starting_structure": "a calculated one from the Alexandria database"}, "values": {"sites": {"Sr": {"Vzz_1e21_V_per_m2": 1.61, "asymmetry": 0.0, "isotope": "87Sr", "quadrupole_coupling_size_MHz": 11.9, "highest_NQR_line_MHz": 1.98}, "Mg": {"Vzz_1e21_V_per_m2": -0.26, "asymmetry": 0.0, "Vzz_axis": "along c", "isotope": "25Mg", "quadrupole_coupling_size_MHz": 1.27, "highest_NQR_line_MHz": 0.382}, "Pd": {"Vzz_1e21_V_per_m2": null}, "Ge": {"Vzz_1e21_V_per_m2": -7.89, "asymmetry": 0.25, "isotope": "73Ge", "quadrupole_coupling_size_MHz": 37.4, "highest_NQR_line_MHz": 6.2}}}, "ground_state": {"method": "r²SCAN", "program": "dft", "energy_above_hull_meV_per_atom": 14, "magnetic_order": "none"}, "notes_on_the_results": {"notes": ["In 10²¹ V/m², Vzz comes out as −0.04 (asymmetry 0.00) at Pd. That isn't given as a value, since it changes much with the k-points.", "At Sr and Ge, a coarser mesh of k-points may change the gradient by up to a quarter, or by 0.04 × 10²¹ V/m² where it is small."]}, "run_times": {"this_property": ["r²SCAN single point with electric field gradients, 2 runs (5 atoms): 21 s (1,944 k-points) and 42 s (4,000 k-points) on 4 vCPUs (AMD EPYC)."]}}